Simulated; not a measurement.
{"formula": "PtAlO2", "space_group": "R-3m", "property": "orbital make-up of the electronic states", "method": {"name": "r²SCAN, with Löwdin's projections of the states", "program": "our DFT code", "known_error": "In our tests on 61 crystals, our DFT code and VASP agreed within 0.05 eV on a centre and 1 point on a share nine times in ten, but another choice of orbitals often changes a share by 10 to 60% of itself, and typically moves a centre by 0.1 eV, or by 0.3 for an early metal's d and 0.7 for a metal's p."}, "notes": ["Our DFT code projects the states on free atoms' orbitals, made orthogonal by Löwdin's method, and our own script averages over energy, so counts and shares are approximate.", "A shell's centre is the mean energy of the middle 80% of its filled states, over all its element's atoms, and its marks are the means around their 10% and 90% points. Its count includes its share of the bonds, so a formally empty shell has one too.", "What a shell has below the lowest energy that is counted, as in the 2s bands of N, O and F, is left out, so its count can be short.", "Energies are from the Fermi level, and states are counted down to −12 eV. A shell may have gaps between its marks, so its centre is a mean and needn't be a level. Weight in a distant band can pull a mark far out, and the centre too.", "Densities of states are of both spins, and are converged to about 5%, except beside narrow peaks and in dips. Those at the Fermi level are averaged over about 0.1 eV, so beside a steep edge they take in its tail.", "The rest of the states lies in shells that aren't named, such as most elements' outer s, or in no orbital, as between the atoms. Most metals' empty p shells aren't projected on, so their neighbours' counts and shares take in part of that weight.", "These states are calculated without spin–orbit coupling, which would split Pt 5d."], "structure": {"cell": {"a": 2.825, "c": 18.002}, "sites": [["Pt", "3a", 0, 0, 0], ["Al", "3b", 0, 0, 0.5], ["O", "6c", 0, 0, 0.1134]], "relaxed_in": "r²SCAN", "starting_structure": "a calculated one from the Alexandria database"}, "values": {"filled_shells": {"Pt 5d": {"electrons_per_atom": 8.7, "centre_eV": -3.24, "lower_mark_eV": -6.4, "upper_mark_eV": -1.2}, "Al 3p": {"electrons_per_atom": 0.7, "centre_eV": -7.18, "lower_mark_eV": -9.0, "upper_mark_eV": -4.3}, "O 2p": {"electrons_per_atom": 5.1, "centre_eV": -6.34, "lower_mark_eV": -9.0, "upper_mark_eV": -3.9}}, "states_at_the_fermi_level_per_eV_per_atom": 0.12, "mean_states_per_eV_per_atom_in_ranges_from_the_fermi_level": {"−1.5 to 0 eV": 0.25, "−0.3 to 0 eV": 0.14, "0 to 0.3 eV": 0.093, "0 to 1.5 eV": 0.17}, "shares_at_the_fermi_level_percent": {"Pt 5d": 86, "O 2p": 3, "the rest": 11}, "states_at_the_fermi_level_per_eV_per_atom_of_its_element": {"Pt 5d": 0.43, "Al 3p": 0.002, "O 2p": 0.008}}, "ground_state": {"method": "r²SCAN", "program": "our DFT code", "energy_above_hull_meV_per_atom": 0, "magnetic_order": "none"}, "notes_on_the_results": {"notes": ["Within 1.5 eV of the Fermi level the density of states, per eV and atom and averaged over about 0.1 eV, is highest (0.75) at the lower end of that range. Within 1.5 eV of the Fermi level it is lowest (0.000) at the upper end of that range."]}, "run_times": {"this_property": ["Our DFT code, r²SCAN single point with density of states (4 atoms, 15×15×15 k-mesh, 27×27×27 k-mesh for the density of states): 10 s on 16 vCPUs (AMD EPYC)."]}}